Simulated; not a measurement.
{"formula": "K4Zn3InF12", "space_group": "Im-3m", "property": "relaxed structure and formation energy", "method": {"name": "r²SCAN", "program": "dft", "known_error": "On oxides and halides in our tests, it missed measured formation enthalpies by 0.07 eV per atom and volumes by 1% on average. Its competing phases and elements may have used any of our builds. Put on one zero, their energies agreed within 0.13 meV per atom in nine of ten, but about one magnetic run in fifty ended in another state."}, "notes": ["A learned potential took the relaxation's first steps, and DFT finished it. No distortion of lower symmetry was looked for, except any that an order of spins or orbitals brings, so the crystal may be unstable against one.", "The hull is built from a list of measured and predicted phases of these elements, in the same method. Most of those were relaxed by a learned potential and then loosely by DFT, which in a few left the potential's cell as it was.", "The states at the Fermi level are averaged over about 0.1 eV.", "A label such as F1 counts that element's sites, in the structure's order.", "The formation energy is relative to bcc K, hcp Zn, tetragonal In and F₂ molecules.", "Our list of phases has no other structure of this formula, so none was compared."], "caution": "Some of these results are doubtful; see the notes after them.", "values": {"formation_energy_eV_per_atom": -2.733, "energy_above_hull_meV_per_atom": 85, "cohesive_energy_eV_per_atom": 3.77, "band_gap_eV": 0.0, "states_at_fermi_level_per_eV_per_atom": 0.19, "unenhanced_sommerfeld_coefficient_mJ_per_K2_per_mol_of_atoms": 0.44, "density_g_per_cm3": 4.0, "volume_Å3_per_atom": 14.44, "magnetic_order": "none", "dimensions_of_bonding": 3, "is_polar": false, "nearest_neighbours_Å": {"Zn–F": 1.98, "In–F": 2.19, "K–F": 2.94}, "neighbours": {"K": "12 F (6 at 2.94 and 6 at 2.95 Å) [KF₁₂ cuboctahedron]", "Zn": "6 F (2 at 1.98 and 4 at 2.08 Å) [ZnF₆ octahedron]", "In": "6 F at 2.19 Å [InF₆ octahedron]", "F1": "2 Zn at 2.08 Å (180° apart) and 4 K at 2.94 Å", "F2": "1 Zn at 1.98 Å, 1 In at 2.19 Å (Zn–F–In 180°) and 4 K at 2.95 Å"}, "shortest_distances_of_other_pairs_Å": {"K–Zn": 3.61, "K–In": 3.61}, "lowest_mixture_of_other_formulas": [{"formula": "KZnF3", "space_group": "Pm-3m", "share_of_atoms": 0.75, "formation_energy_eV_per_atom": -2.836, "structure_is_from": "the Materials Project"}, {"formula": "K2InF5", "space_group": "Pnma", "share_of_atoms": 0.133, "formation_energy_eV_per_atom": -2.983, "structure_is_by_analogy": true}, {"formula": "KInF4", "space_group": "P3_121", "share_of_atoms": 0.1, "formation_energy_eV_per_atom": -2.94, "structure_is_by_analogy": true}, {"formula": "In", "share_of_atoms": 0.017}], "energy_above_that_mixture_meV_per_atom": 85}, "structure": {"cell": {"a": 8.327}, "sites": [["K", "8c", 0.25, 0.25, 0.25], ["Zn", "6b", 0, 0.5, 0.5], ["In", "2a", 0, 0, 0], ["F", "12d", 0.25, 0, 0.5], ["F", "12e", 0.2628, 0, 0]], "relaxed_in": "r²SCAN", "before_relaxation": {"source": "a calculated one from the Alexandria database", "space_group": "Im-3m", "cell": {"a": 8.487}, "sites": [["K", "8c", 0.25, 0.25, 0.25], ["Zn", "6b", 0, 0.5, 0.5], ["In", "2a", 0, 0, 0], ["F", "12d", 0.25, 0, 0.5], ["F", "12e", 0.2618, 0, 0]]}}, "notes_on_the_results": {"notes": ["Through its 6 F, Zn shares corners with 4 Zn (Zn–F–Zn 180°) and 2 In. Through its 6 F, In shares corners with 6 Zn. That count leaves out K.", "No lower state came from starting with parallel spins.", "Its Fermi level lies about 0.9 eV above a gap of about 3.2 eV, with 1 electron between them for every 20 atoms, and about 0.4 eV below a gap of about 1.7 eV, with 1 hole between them for every 20 atoms. A functional without exact exchange, or a high symmetry, can spread out a carrier that the real crystal traps.", "In our runs, under 1% of the halogen-rich crystals that began from a measured structure were metals without moments. So the real crystal may distort, split its valences or take moments, and have a gap, though HSE06 seldom opened one in such a metal's own structure."]}, "run_times": {"relaxation_and_ground_state": ["The learned potential PET-MAD, first guess at the structure, which DFT may not use (20 atoms): 11 s on 4 vCPUs (AMD EPYC).", "r²SCAN single point, 5 runs (20 atoms): from 9 s (4×4×4 k-mesh, light settings) to 27 s (32 k-points, spin-polarised) on 4 vCPUs (Intel Xeon), summing to 80 s.", "r²SCAN relaxation (20 atoms, 6×6×6 k-mesh, 5 steps): 12 s on 16 vCPUs (Intel Xeon).", "r²SCAN single point with band energies (20 atoms, 6×6×6 k-mesh, bands at 47 k-points): 9 s on 16 vCPUs (Intel Xeon).", "Together these used 12 vCPU-minutes."]}}